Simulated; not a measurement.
{"formula": "Li7SbO6", "space_group": "R3", "property": "phonon spectrum", "method": {"name": "harmonic phonons by finite displacements in r²SCAN", "program": "The DFT code for the forces and phonopy 4.13 for the interpolation, with our own scripts for the force constants and sums", "known_error": "In our tests of r²SCAN on insulators without moments, the highest optical frequency at Γ, without any longitudinal shift, was typically 1.3% from the measured one (91 crystals) and the entropy at 298 K 1.2% (62), with nine in ten within about 6 and 4%, but one soft polar mode was 30% too low."}, "notes": ["The force constants are from frozen waves at 4 distinct wavevectors, on a superlattice that is at least 11 Å across.", "The LO–TO splitting is from Born charges and ε∞ found by perturbation theory with r²SCAN.", "The optical frequencies at Γ are without the shift of the longitudinal modes.", "The sums over the modes are given whether or not the crystal survives to each temperature, and leave out anharmonicity and thermal expansion.", "An instability between the calculated wavevectors could be missed, as could a weak one to a uniform strain.", "The Debye temperature is that of a Debye spectrum with the same mean frequency, and can lie far from the usual one, which rests on the sound waves.", "The dispersion's lines are in the reciprocal axes of the conventional cell, and run from Γ up to the wave that doubles the primitive cell. A point with * is interpolated, which is least sure for the lowest branches, and can make a real mode imaginary. At ζ = 0 the longitudinal modes have their shift for that direction.", "Wavevectors q are in the reciprocal axes of the conventional cell.", "The values leave out spin–orbit coupling.", "The remaining notes are on the crystal's structure and ground state.", "A real form can lie above another if it is made at high pressure or temperature. DFT can also misrank two forms, as r²SCAN puts rutile above anatase, and hcp Co above bcc.", "The gap in r²SCAN is typically 20 to 30% too narrow, by our tests."], "structure": {"cell": {"a": 5.535, "c": 14.513}, "sites": [["Li", "3a", 0, 0, 0], ["Li", "9b", 0.0058, 0.3906, 0.4609], ["Li", "9b", 0.0161, 0.7322, 0.565], ["Sb", "3a", 0, 0, 0.3475], ["O", "9b", 0.0484, 0.6738, 0.0962], ["O", "9b", 0.0573, 0.3538, 0.9325]], "relaxed_in": "r²SCAN", "starting_structure": "a calculated one from the Materials Project"}, "values": {"has_imaginary_modes": false, "highest_frequency_cm-1": 784, "optical_frequencies_at_gamma_cm-1": [191, 191, 243, 243, 247, 277, 277, 307, 307, 324, 343, 346, 346, 359, 386, 389, 389, 432, 432, 439, 445, 450, 450, 477, 483, 483, 519, 539, 539, 574, 576, 576, 581, 599, 599, 615, 656, 656, 700], "highest_longitudinal_frequency_at_gamma_cm-1": 784, "frequencies_at_zone_boundary_cm-1": {"q = (1/2, 0, 1/2)": [98, 119, 166, 180, 217, 230, 237, 244, 268, 279, 292, 308, 323, 329, 338, 352, 364, 375, 389, 396, 405, 424, 432, 434, 446, 474, 477, 492, 498, 529, 537, 548, 571, 576, 586, 600, 611, 624, 652, 668, 705, 769], "q = (0, 1/2, 1)": [114, 139, 171, 185, 200, 210, 235, 250, 258, 285, 299, 318, 327, 335, 357, 361, 365, 376, 389, 393, 396, 419, 430, 436, 442, 466, 480, 491, 516, 525, 535, 551, 557, 575, 587, 600, 618, 629, 636, 684, 688, 770], "q = (0, 0, 3/2)": [125, 125, 162, 162, 181, 231, 259, 259, 275, 275, 300, 323, 323, 341, 352, 352, 380, 388, 388, 406, 414, 414, 446, 450, 450, 472, 485, 485, 506, 541, 541, 558, 566, 574, 574, 592, 592, 615, 653, 653, 689, 742]}, "dispersion_cm-1": {"(ζ, 0, 0)": {"ζ = 0": [0, 0, 0, 191, 205, 243, 245, 247, 277, 278, 307, 315, 324, 343, 346, 349, 359, 386, 389, 398, 432, 439, 440, 445, 450, 472, 477, 483, 515, 519, 539, 550, 574, 576, 581, 584, 599, 615, 630, 656, 700, 784], "ζ = 3/4*": [109, 119, 165, 176, 186, 220, 249, 259, 268, 287, 298, 306, 327, 342, 348, 359, 370, 384, 390, 399, 410, 427, 430, 434, 442, 471, 480, 492, 503, 531, 537, 558, 568, 575, 586, 599, 612, 616, 633, 661, 706, 755], "ζ = 3/2": [114, 139, 171, 185, 200, 210, 235, 250, 258, 285, 299, 318, 327, 335, 357, 361, 365, 376, 389, 393, 396, 419, 430, 436, 442, 466, 480, 491, 516, 525, 535, 551, 557, 575, 587, 600, 618, 629, 636, 684, 688, 770]}, "(ζ, ζ, 0)": {"ζ = 0": [0, 0, 0, 191, 205, 243, 245, 247, 277, 278, 307, 315, 324, 343, 346, 349, 359, 386, 389, 398, 432, 439, 440, 445, 450, 472, 477, 483, 515, 519, 539, 550, 574, 576, 581, 584, 599, 615, 630, 656, 700, 784], "ζ = 1/3*": [112, 148, 154, 181, 204, 218, 240, 250, 264, 277, 292, 308, 326, 333, 338, 357, 370, 374, 387, 399, 407, 424, 431, 438, 446, 469, 476, 484, 509, 519, 536, 545, 557, 577, 594, 602, 617, 634, 645, 674, 693, 771], "ζ = 1/2": [114, 139, 171, 185, 200, 210, 235, 250, 258, 285, 299, 318, 327, 335, 357, 361, 365, 376, 389, 393, 396, 419, 430, 436, 442, 466, 480, 491, 516, 525, 535, 551, 557, 575, 587, 600, 618, 629, 636, 684, 688, 770]}, "(0, 0, ζ)": {"ζ = 0": [0, 0, 0, 191, 191, 243, 243, 255, 277, 277, 307, 307, 325, 346, 346, 356, 384, 389, 389, 416, 432, 432, 442, 450, 450, 477, 483, 483, 518, 526, 539, 539, 576, 576, 576, 599, 599, 609, 656, 656, 675, 756], "ζ = 3/4*": [78, 78, 120, 178, 180, 238, 252, 256, 268, 281, 300, 313, 324, 350, 355, 362, 381, 390, 401, 402, 417, 428, 441, 446, 452, 465, 478, 491, 513, 539, 543, 543, 566, 572, 580, 597, 600, 613, 649, 658, 681, 750], "ζ = 3/2": [125, 125, 162, 162, 181, 231, 259, 259, 275, 275, 300, 323, 323, 341, 352, 352, 380, 388, 388, 406, 414, 414, 446, 450, 450, 472, 485, 485, 506, 541, 541, 558, 566, 574, 574, 592, 592, 615, 653, 653, 689, 742]}}, "density_of_states": {"bin_width_cm-1": 40, "percent_of_modes": [0, 1, 2, 3, 5, 5, 7, 7, 9, 9, 10, 7, 6, 8, 8, 6, 4, 2, 0, 2]}, "mean_frequency_cm-1": 418, "mean_frequency_by_element_cm-1": {"Li": 438, "Sb": 238, "O": 425}, "debye_temperature_of_the_mean_frequency_K": 802, "widest_gap_cm-1": 35, "branch_groups": [{"branches": 41, "range_cm-1": [0, 707], "kinetic_energy_percent": {"Li": 50, "O": 43}}, {"branches": 1, "range_cm-1": [742, 784], "kinetic_energy_percent": {"O": 57, "Li": 42}}], "zero_point_energy_meV_per_atom": 77.8, "vibrational_free_energy_meV_per_atom": {"50 K": 78, "100 K": 77, "200 K": 72, "298 K": 61, "600 K": -7, "1000 K": -152}, "vibrational_entropy_J_per_K_mol_atoms": {"50 K": 0.4, "100 K": 2.1, "200 K": 7.9, "298 K": 14.0, "600 K": 28.5, "1000 K": 40.5}, "isochoric_heat_capacity_J_per_K_mol_atoms": {"50 K": 1.0, "100 K": 4.6, "200 K": 12.8, "298 K": 17.7, "600 K": 22.7, "1000 K": 24.1}, "isochoric_specific_heat_at_298_K_J_per_g_K": 0.932, "mean_on_site_force_constant_N_per_m": {"Li": 87, "Sb": 610, "O": 195}, "rms_displacement_along_one_axis_at_298_K_Å": {"Li": 0.106, "Sb": 0.058, "O": 0.08}, "rms_displacement_along_one_axis_at_0_K_Å": {"Li": 0.08, "Sb": 0.029, "O": 0.055}, "rms_displacement_by_axis_at_298_K_Å": {"Li": {"c": 0.11, "perpendicular to c": 0.104}, "Sb": {"c": 0.056, "perpendicular to c": 0.059}, "O": {"c": 0.081, "perpendicular to c": 0.079}}}, "ground_state": {"method": "r²SCAN", "program": "dft", "energy_above_hull_meV_per_atom": 23, "magnetic_order": "none"}, "notes_on_the_results": {"notes": ["The zone's boundary is listed only where a wave doubles the cell. The softest mode there has 55% of its kinetic energy on Sb, 30% on O and 16% on Li. Li moves furthest.", "The remaining notes are on the crystal's structure and ground state.", "Another structure of this formula, one from the Materials Project in space group P1, lies 17 meV per atom below the crystal."]}, "run_times": {"this_property": ["r²SCAN single point, 130 runs: from 7 s (14 atoms, 4×4×4 k-mesh) to 28 s (28 atoms, 32 k-points) on 4 vCPUs, summing to 36 min.", "r²SCAN DFPT permittivity and Born charges with their ground state (14 atoms, 4×4×4 k-mesh, further k-points of its own for the field's response): 8 s on 4 vCPUs (AMD EPYC).", "phonopy, phonon spectrum and thermal properties from given force constants (14 atoms): 23 s on 4 vCPUs (Intel Xeon).", "phonopy, phonon density of states from given force constants (14 atoms): 11 s on 4 vCPUs (Intel Xeon).", "phonopy, phonon dispersion from given force constants (14 atoms): 1 s on 4 vCPUs (Intel Xeon).", "Together these used 2.5 vCPU-hours."]}}